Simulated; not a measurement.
{"formula": "TlNpO3(TeO3)", "space_group": "P1", "property": "band gap", "method": {"name": "HSE06, without phonons or spin–orbit coupling, but for the values that name the coupling", "program": "dft", "known_error": "In our three tests on gaps that end in an empty f level, HSE06 without spin–orbit coupling lay 0 to 1.1 eV above the measured optical gap."}, "notes": ["HSE06's band edges were sought on its k-mesh, at points where the ground state's bands lie at or near their edges, and where its own levels pointed to a narrower gap. So a place that symmetry doesn't fix is usually taken from those bands, and is only rough.", "The change that spin–orbit coupling makes to the gap is from HSE06 made self-consistent with it.", "Coordinates of k are in the reciprocal axes of the conventional cell."], "values": {"band_gap_eV": 2.62, "gap_type": "indirect, but nearly direct", "valence_top_at": "near k = (−0.37, 0.31, 0.55)", "conduction_bottom_at": "zone-boundary point k = (0.5, 0, 0.5)", "least_direct_gap_eV": 2.63, "least_direct_gap_at": "near k = (−0.37, 0.31, 0.55)", "band_gap_with_spin_orbit_eV": 2.31, "least_direct_gap_with_spin_orbit_eV": 2.33}, "structure": {"cell": {"a": 5.273, "b": 5.991, "c": 5.976, "alpha": 65.12, "beta": 88.05, "gamma": 89.71}, "sites": [["Tl", "1a", 0, 0, 0], ["Np", "1a", 0.4706, 0.3294, 0.3092], ["Te", "1a", 0.4761, 0.6873, 0.5862], ["O", "1a", 0.239, 0.5066, 0.0885], ["O", "1a", 0.2643, 0.9537, 0.4096], ["O", "1a", 0.2736, 0.4201, 0.5899], ["O", "1a", 0.6639, 0.6786, 0.3144], ["O", "1a", 0.6841, 0.1355, 0.542], ["O", "1a", 0.6705, 0.3084, 0.0499]], "relaxed_in": "r²SCAN", "starting_structure": "a calculated one from the Alexandria database"}, "ground_state": {"method": "r²SCAN", "program": "dft", "energy_above_hull_meV_per_atom": 152, "band_gap_eV": 1.25, "band_gap_with_spin_orbit_eV": 1.01, "magnetic_order": "none"}, "run_times": {"this_property": ["HSE06 single point with band energies, 2 runs (9 atoms): 54 s (24 k-points, bands at 4 k-points) and 2.2 min (100 k-points, bands at 9 k-points) on 16 vCPUs.", "HSE06+SOC single point with band energies (9 atoms, 24 k-points, bands at 4 k-points): 3.5 min on 16 vCPUs (Intel Xeon).", "Together these used 1.8 vCPU-hours."]}}